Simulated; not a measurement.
{"formula": "Ba2Sb3", "space_group": "P2_1/c", "property": "relaxed structure and formation energy", "method": {"name": "r²SCAN+rVV10", "program": "dft", "known_error": "On compounds with a large volume per atom in our tests, it missed measured formation enthalpies by 0.06 eV per atom and volumes by 1.7% on average. Its competing phases and elements may have used one too. Put on one zero, their energies agreed within 0.13 meV per atom in nine of ten, but about one magnetic run in fifty ended in another state."}, "notes": ["A learned potential took the relaxation's first steps, and DFT finished it. No distortion of lower symmetry was looked for, except any that an order of spins or orbitals brings, so the crystal may be unstable against one.", "The values with spin–orbit coupling rest on a further run, with no atom moved. All the others leave it out.", "The hull is built from a list of measured and predicted phases of these elements, in the same method. Most of those were relaxed by a learned potential and then loosely by DFT, which in a few left the potential's cell as it was.", "A label such as Ba1 counts that element's sites, in the structure's order.", "The formation energy is relative to bcc Ba and rhombohedral Sb.", "Without spin–orbit coupling, a narrow gap in r²SCAN+rVV10 of a compound of Sb, Te, Hg or Tl can be too wide as well as too narrow."], "caution": "Some of these results are doubtful; see the notes after them.", "structure": {"cell": {"a": 6.969, "b": 13.516, "c": 15.881, "beta": 90.25}, "sites": [["Ba", "4e", 0.024, 0.2273, 0.2387], ["Ba", "4e", 0.2478, 0.6229, 0.0077], ["Ba", "4e", 0.2514, 0.126, 0.9922], ["Ba", "4e", 0.4731, 0.5246, 0.2446], ["Sb", "4e", 0.0007, 0.0205, 0.6683], ["Sb", "4e", 0.1024, 0.5484, 0.6581], ["Sb", "4e", 0.2416, 0.1162, 0.4197], ["Sb", "4e", 0.2599, 0.6336, 0.4287], ["Sb", "4e", 0.411, 0.7056, 0.6652], ["Sb", "4e", 0.4935, 0.2295, 0.6593]], "relaxed_in": "r²SCAN+rVV10", "before_relaxation": {"source": "a calculated one from the Materials Project", "space_group": "P2_1/c", "cell": {"a": 7.039, "b": 13.675, "c": 16.061, "beta": 90.26}, "sites": [["Ba", "4e", 0.0248, 0.2273, 0.2389], ["Ba", "4e", 0.2465, 0.6231, 0.0066], ["Ba", "4e", 0.2527, 0.1258, 0.9916], ["Ba", "4e", 0.4728, 0.5237, 0.2454], ["Sb", "4e", 0.0001, 0.0196, 0.6699], ["Sb", "4e", 0.1036, 0.5495, 0.6581], ["Sb", "4e", 0.2419, 0.1151, 0.4182], ["Sb", "4e", 0.2593, 0.6341, 0.4278], ["Sb", "4e", 0.4089, 0.7061, 0.6656], ["Sb", "4e", 0.4953, 0.2309, 0.6603]]}}, "values": {"formation_energy_eV_per_atom": -1.057, "energy_above_hull_meV_per_atom": 0, "cohesive_energy_eV_per_atom": 3.62, "band_gap_eV": 0.52, "gap_is_direct": false, "least_direct_gap_eV": 0.7, "density_g_per_cm3": 5.68, "volume_Å3_per_atom": 37.4, "magnetic_order": "none", "formation_energy_with_spin_orbit_eV_per_atom": -1.06, "band_gap_with_spin_orbit_eV": 0.5, "least_direct_gap_with_spin_orbit_eV": 0.67, "dimensions_of_bonding": 3, "is_polar": false, "nearest_neighbours_Å": {"Sb–Sb": 2.86, "Ba–Sb": 3.47}, "neighbours": {"Ba1": "9 Sb at 3.52 to 3.98 Å [1 more Sb at 4.31 Å]", "Ba2": "8 Sb at 3.52 to 3.74 Å and 1 Ba at 4.28 Å", "Ba3": "8 Sb at 3.58 to 3.78 Å", "Ba4": "9 Sb at 3.47 to 3.92 Å and 1 Ba at 4.28 Å [1 more Sb at 4.42 Å]", "Sb1 and Sb6": "2 Sb at 2.86 to 2.89 Å (114° apart) and 6 Ba at 3.52 to 3.94 Å", "Sb2 and Sb5": "2 Sb at 2.88 to 3.02 Å (104 to 106° apart) and 5 Ba at 3.47 to 3.98 Å [1 more Sb at 3.68 to 3.78 Å]", "Sb3 and Sb4": "1 Sb at 2.86 to 2.89 Å and 6 Ba at 3.51 to 3.78 Å [1 more Sb at 3.68 to 3.78 Å]"}, "lowest_mixture_of_other_formulas": [{"formula": "Ba3Sb4", "space_group": "Fdd2", "share_of_atoms": 0.7, "formation_energy_eV_per_atom": -1.104, "structure_is_by_analogy": true}, {"formula": "BaSb2", "space_group": "P2_1/m", "share_of_atoms": 0.3, "formation_energy_eV_per_atom": -0.903, "structure_is_from": "the Materials Project"}], "energy_above_that_mixture_meV_per_atom": -13}, "notes_on_the_results": {"notes": ["With a gap as narrow as this crystal's, r²SCAN+rVV10 can put the wrong valley lowest, as it does in Ge.", "Learned potentials relaxed some other structures of this formula and put them higher, and DFT didn't calculate them, so one may still be lower. The nearest is in space group Immm, and is estimated to lie about 25 meV per atom higher.", "The relaxed crystal is itself among the listed phases, one from the Materials Project, and the Materials Project or the COD lists a sample in its space group.", "No moments survive from a start with parallel spins.", "The band gap is indirect, from a point near k = (0.33, 0, 0) to a point near k = (0.19, 0.04, 0.47). At their nearest, the two edges' k-points lie 0.23 Å⁻¹ apart. The least direct gap lies at a point near k = (0.2, 0.16, 0.5). Here k is in the reciprocal axes of the conventional cell."]}, "run_times": {"relaxation_and_ground_state": ["The learned potential PET-MAD, first guess at the structure, which DFT may not use (40 atoms): 11 s on 4 vCPUs (AMD EPYC).", "r²SCAN+rVV10 single point, 2 runs (40 atoms, 8 k-points): 32 s and 5.6 min (spin-polarised) on 4 vCPUs (AMD EPYC).", "r²SCAN+rVV10 relaxation (40 atoms, 16 k-points, 7 steps): 5 s on one H100 GPU.", "r²SCAN+rVV10 relaxation (40 atoms, 36 k-points, 2 steps): 29 s on 16 vCPUs (AMD EPYC).", "r²SCAN+rVV10 single point with band energies, 3 runs (40 atoms, 16 k-points): from 4 s (bands at 40 k-points) to 5 s (bands at 68 k-points) on one H100 GPU, summing to 14 s.", "r²SCAN+rVV10 single point with band energies (40 atoms, 16 k-points, bands at 15 k-points): 31 s on 16 vCPUs (AMD EPYC).", "r²SCAN+rVV10+SOC single point with band energies (40 atoms, 8 k-points, bands at 16 k-points): 95 s on 16 vCPUs (AMD EPYC).", "Together these used 67 vCPU-minutes and 20 s of an H100."]}}